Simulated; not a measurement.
{"formula": "Ca2MgPt2", "space_group": "Immm", "property": "Raman spectrum", "method": {"name": "harmonic modes at Γ, from force constants by perturbation theory in r²SCAN", "program": "The DFT code, with our own scripts for the modes and their symmetries", "known_error": "In our tests on 8 metals, half of 23 measured Raman lines were met within 2.1%, but three were 13 to 15% off."}, "notes": ["The lines' areas aren't calculated.", "The k-points can move a metal's low modes far: in our tests a denser mesh raised one by half in one metal, and made a large imaginary one real in another.", "The values leave out spin–orbit coupling."], "caution": "Some of these results are doubtful; see the notes after them.", "structure": {"cell": {"a": 4.3, "b": 5.833, "c": 8.762}, "sites": [["Ca", "4i", 0, 0, 0.3], ["Mg", "2b", 0, 0.5, 0.5], ["Pt", "4g", 0, 0.2677, 0]], "relaxed_in": "r²SCAN", "starting_structure": "a calculated one from the Materials Project"}, "values": {"lines_allowed_by_symmetry": 6, "strongest_line_cm-1": null, "strongest_line_percent_of_area": null, "strongest_line_efficiency_1e-9_per_cm_per_sr": null, "total_efficiency_1e-9_per_cm_per_sr": null, "lines": [{"frequency_cm-1": 92, "symmetry": "B3g", "kinetic_energy_and_motion": "Pt 100%"}, {"frequency_cm-1": 99, "symmetry": "B1g", "kinetic_energy_and_motion": "Pt 100%"}, {"frequency_cm-1": 111, "symmetry": "Ag", "kinetic_energy_and_motion": "Pt 94%"}, {"frequency_cm-1": 180, "symmetry": "B2g", "kinetic_energy_and_motion": "Ca 100%"}, {"frequency_cm-1": 187, "symmetry": "B3g", "kinetic_energy_and_motion": "Ca 100%"}, {"frequency_cm-1": 214, "symmetry": "Ag", "kinetic_energy_and_motion": "Ca 94%"}], "optical_modes_by_where_symmetry_allows_them": {"Raman": "2Ag + B1g + B2g + 2B3g", "infrared": "2B1u + 2B2u + 2B3u"}}, "ground_state": {"method": "r²SCAN", "program": "dft", "energy_above_hull_meV_per_atom": 0, "magnetic_order": "none"}, "notes_on_the_results": {"notes": ["In r²SCAN the crystal has no gap, so any laser would be in resonance.", "A separate calculation of its harmonic spectrum, by frozen waves, found no imaginary mode at its own wavevectors."]}, "run_times": {"this_property": ["r²SCAN DFPT Γ-point phonons with their ground state (5 atoms, 864 k-points): 4.0 min on 16 vCPUs (AMD EPYC)."]}}